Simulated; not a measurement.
{"material": "amorphous SiO₂/largely crystalline HfO₂ with an oxide layer of 50% Ce and 50% Cs, at 3.6×10¹⁴ cations/cm²", "family": "thinner and thicker dipole layers between amorphous silica and largely crystalline hafnia", "design": {"dopant": "Ce", "codopant": "Cs", "share": 50, "cations": 4}, "added_cations_1e14_per_cm2": {"Ce": 1.81, "Cs": 1.81}, "method": "Learned potentials made this structure. NEP89 quenched the two films, and PET-MAD relaxed them, and then, with every mass set to 25 u, melted the middle of the stack at 5000 K, held it at 3200 K for 4.5 ps, cooled it to 1400 K in 9 ps and then to 100 K, and relaxed it. r²SCAN at 500 eV (PAW, Γ point, dipole correction) then relaxed it for up to 12 steps, towards 0.12 eV/Å. Atoms tagged 0 stayed where the potentials put them, and those tagged 2 moved as one body. The undoped stacks' and crystalline oxides' values were calculated beforehand in the DFT code, with the same PAW files. A threshold shift is the vacuum step of a blank, which is the same stack with a layer of HfO₂, less this stack's. The blank's layer has as many cations as this one. What HSE06 adds to the blank is taken from a blank with eight. No cell was tested for whether bonds still join the silica to the hafnia.", "check_against_measurements": "At this dose the method failed its check. With La, Al and Y, mean shifts from the blank were 0.165 V off, where predicting no shift gives 0.166, though the three came out in the measured order. From the stack with no layer, which wasn't the check's zero, they were 0.05 V off. The measured values were interpolated or scaled from other doses, and the other elements and quantities are unchecked at this one. No measured shift was compared for Ce. No measured shift was compared for Cs.", "limits": "There is no silicon channel, gate metal or fixed charge, and the layer was put at the interface by hand. The potentials have no explicit long-range electrostatics. PET-MAD's energies favour large dipoles more than r²SCAN's do, so it probably exaggerates differences between layers. The slab's free faces can set its gap. The melt's height is fixed by an assumed volume for each oxide, which the added thickness mostly repeats.", "note": "This is one small glass. Its step scatters from glass to glass by 0.6 to 1.2 V, depending on the layer, so only the mean of many is a prediction. A state's shares are as the DFT code divides it among the atoms, and another division would give other shares.", "zero_of_the_shifts": "The blank only adds HfO₂ to HfO₂, which should shift nothing, yet its vacuum step lies 0.21 ± 0.05 V from that of the stack with no layer, for an unknown cause. So the zero of these shifts is unsure by about that much, and those from the blank were mostly more negative than the measured ones.", "threshold_shift_of_all_cells_V": {"mean": -0.886, "standard_error": 0.075, "cells": 119, "mean_from_the_stack_with_no_layer": -0.658}, "r2SCAN": {"vacuum_step_hafnia_less_silica_eV": -0.526, "slab_gap_eV": 1.379, "highest_filled_state_shares": {"O": 0.96, "Si": 0.0, "Hf": 0.04, "Cs": 0.0, "Ce": 0.0}, "lowest_empty_state_shares": {"O": 0.03, "Si": 0.0, "Hf": 0.0, "Cs": 0.0, "Ce": 0.96}, "threshold_shift_V": -1.112, "largest_force_left_eV_per_angstrom": 0.169, "dopants": {"Ce": {"effective_coordination_number": 3.6, "oxygen_bond_angstrom": 2.153, "share_of_its_oxygens_on_Si": 0.11, "share_of_its_oxygens_on_Hf": 0.89}, "Cs": {"effective_coordination_number": 9.65, "oxygen_bond_angstrom": 3.26, "share_of_its_oxygens_on_Si": 0.86, "share_of_its_oxygens_on_Hf": 0.32}}, "Si_O_Si_bridges": 44, "oxygens_on_one_Si": 8, "O_O_bonds": 0}, "HSE06_on_that_structure": {"vacuum_step_hafnia_less_silica_eV": -0.617, "slab_gap_eV": 2.942}, "structure_from_the_learned_potentials": {"cell_angstrom": [10.5, 10.5, 28.0], "elements": "O O Si O Si O Si O O O O Si O Si O O Si O O O O O O Si O O O O Si O O O Si Si Si O O Si O O Si O Si O O Si Si O O Si O Si Si O Si Si O O O O O O O O O O O Si O O Si Si O O Hf Hf O O O Hf Hf O O O O Hf Hf O Hf O Hf Hf O O O O O O O Hf Hf O O O O O O O O O Hf Hf O O O Hf Hf O O Hf O Hf O O O O Hf O Hf Hf O Hf Hf O O O O O Hf O Hf O O O Cs Ce O O O Ce O Cs O", "tags": "000011001110110101010000001100001000010110110011101011110100011001001010111221221112122122212111212211112111122112121222212221112221122212121221111111111", "positions_angstrom": [[2.664, 7.051, 7.45], [5.564, 3.476, 7.921], [6.219, 0.589, 6.951], [2.446, 10.055, 8.861], [3.498, 5.491, 12.595], [6.097, 1.192, 10.448], [6.163, 3.412, 6.421], [1.375, 8.033, 5.417], [7.825, 9.483, 10.98], [6.708, 6.597, 10.039], [0.072, 7.577, 12.095], [8.824, 4.387, 7.239], [4.947, 5.807, 11.849], [5.935, 2.754, 11.025], [7.292, 1.156, 8.063], [0.406, 5.31, 10.822], [5.41, 6.345, 5.927], [4.119, 7.164, 9.762], [6.736, 7.254, 5.618], [0.083, 9.853, 10.176], [0.376, 8.959, 7.669], [8.032, 5.595, 7.919], [9.531, 3.603, 8.479], [0.558, 3.048, 8.501], [3.46, 4.846, 8.5], [6.916, 9.828, 6.217], [5.901, 2.899, 12.612], [7.282, 3.212, 10.167], [0.179, 8.973, 6.07], [4.008, 6.889, 5.233], [3.392, 2.081, 8.522], [5.607, 4.732, 5.604], [1.119, 3.968, 11.377], [7.649, 8.38, 6.409], [3.836, 6.4, 8.377], [9.908, 4.815, 6.098], [5.872, 1.86, 5.954], [9.26, 10.279, 11.027], [5.21, 6.528, 7.526], [1.318, 7.676, 9.754], [9.051, 9.348, 13.911], [7.77, 8.082, 8.019], [5.338, 6.998, 10.822], [9.269, 6.989, 9.86], [9.162, 8.438, 5.771], [3.307, 0.58, 7.899], [7.936, 6.807, 8.989], [9.617, 10.308, 12.626], [0.416, 3.227, 12.627], [0.934, 4.253, 5.993], [2.643, 4.355, 11.773], [4.21, 3.451, 8.785], [7.47, 1.638, 9.613], [6.097, 0.106, 12.975], [1.079, 9.141, 9.094], [6.743, 9.33, 12.226], [0.987, 2.714, 5.371], [4.621, 3.393, 10.345], [1.383, 4.032, 7.522], [1.86, 5.415, 5.36], [4.829, 0.07, 7.647], [1.123, 2.99, 10.024], [8.867, 1.171, 10.278], [2.594, 0.757, 6.444], [7.766, 3.491, 6.439], [8.796, 10.412, 15.084], [0.278, 0.039, 5.564], [2.464, 6.873, 5.83], [5.574, 8.369, 11.648], [0.528, 1.597, 7.753], [0.189, 6.904, 10.668], [1.073, 1.298, 6.223], [7.356, 1.832, 17.98], [5.607, 7.028, 18.958], [5.333, 5.183, 18.041], [2.654, 8.729, 22.346], [1.184, 8.732, 20.952], [1.261, 4.042, 15.785], [9.154, 8.74, 20.745], [2.656, 1.727, 22.345], [4.781, 8.398, 17.067], [1.403, 1.437, 16.093], [9.862, 7.092, 18.954], [1.508, 10.48, 22.767], [7.329, 1.944, 15.215], [2.655, 5.225, 22.343], [0.072, 3.478, 21.23], [8.684, 10.118, 18.104], [7.909, 5.231, 22.33], [3.953, 6.978, 22.716], [5.318, 6.98, 21.24], [2.908, 0.036, 15.502], [3.952, 10.478, 22.721], [3.118, 1.639, 18.073], [9.958, 8.194, 14.496], [5.623, 3.468, 16.629], [9.155, 1.73, 20.748], [6.768, 8.745, 16.918], [1.187, 5.228, 20.947], [5.316, 10.479, 21.243], [1.658, 3.0, 17.495], [0.653, 0.228, 19.097], [2.978, 9.41, 17.556], [1.859, 9.758, 14.061], [3.9, 8.733, 20.76], [3.795, 4.898, 14.071], [7.659, 8.632, 13.382], [5.324, 3.512, 19.178], [3.131, 4.396, 17.562], [6.43, 8.731, 20.947], [5.319, 3.478, 21.24], [2.787, 10.481, 19.141], [4.225, 8.986, 15.336], [6.432, 1.728, 20.953], [3.74, 1.431, 14.403], [0.074, 6.98, 21.229], [1.3, 7.889, 13.757], [9.205, 6.983, 22.698], [6.762, 10.477, 22.765], [7.907, 8.731, 22.332], [9.158, 5.232, 20.745], [7.482, 0.138, 16.557], [1.508, 3.48, 22.767], [9.204, 10.482, 22.708], [3.904, 1.726, 20.759], [0.309, 3.091, 18.985], [5.676, 1.615, 14.165], [1.765, 6.891, 15.38], [7.91, 1.728, 22.336], [0.07, 10.482, 21.233], [3.952, 3.475, 22.716], [5.229, 1.857, 18.044], [9.506, 1.407, 18.653], [6.432, 5.231, 20.946], [6.763, 3.483, 22.761], [1.511, 6.977, 22.761], [7.298, 5.257, 17.565], [9.203, 3.481, 22.701], [7.705, 3.5, 16.57], [3.904, 5.226, 20.76], [2.869, 5.376, 15.744], [1.186, 1.731, 20.951], [6.764, 6.981, 22.76], [4.958, 0.047, 19.088], [2.797, 0.769, 11.674], [8.115, 7.741, 18.677], [8.899, 4.039, 15.021], [9.522, 2.364, 16.884], [5.437, 0.637, 16.373], [10.349, 2.593, 14.744], [4.444, 6.462, 16.633], [8.065, 5.644, 12.83], [2.673, 6.861, 12.657]]}, "structure_after_r2SCAN": {"cell_angstrom": [10.5, 10.5, 28.0], "elements": "O O Si O Si O Si O O O O Si O Si O O Si O O O O O O Si O O O O Si O O O Si Si Si O O Si O O Si O Si O O Si Si O O Si O Si Si O Si Si O O O O O O O O O O O Si O O Si Si O O Hf Hf O O O Hf Hf O O O O Hf Hf O Hf O Hf Hf O O O O O O O Hf Hf O O O O O O O O O Hf Hf O O O Hf Hf O O Hf O Hf O O O O Hf O Hf Hf O Hf Hf O O O O O Hf O Hf O O O Cs Ce O O O Ce O Cs O", "tags": "000011001110110101010000001100001000010110110011101011110100011001001010111221221112122122212111212211112111122112121222212221112221122212121221111111111", "positions_angstrom": [[2.664, 7.051, 7.45], [5.564, 3.476, 7.921], [6.219, 0.589, 6.951], [2.446, 10.055, 8.861], [3.574, 5.419, 12.486], [6.112, 1.184, 10.448], [6.163, 3.412, 6.421], [1.375, 8.033, 5.417], [7.838, 9.471, 11.037], [6.753, 6.629, 10.036], [0.134, 7.508, 12.032], [8.824, 4.387, 7.239], [5.012, 5.765, 11.756], [5.965, 2.752, 11.032], [7.292, 1.156, 8.063], [0.459, 5.26, 10.729], [5.41, 6.345, 5.927], [4.161, 7.196, 9.744], [6.736, 7.254, 5.618], [0.082, 9.809, 10.145], [0.376, 8.959, 7.669], [8.032, 5.595, 7.919], [9.531, 3.603, 8.479], [0.558, 3.048, 8.501], [3.46, 4.846, 8.5], [6.916, 9.828, 6.217], [5.935, 2.919, 12.613], [7.312, 3.194, 10.166], [0.179, 8.973, 6.07], [4.008, 6.889, 5.233], [3.392, 2.081, 8.522], [5.607, 4.732, 5.604], [1.167, 3.925, 11.311], [7.649, 8.38, 6.409], [3.836, 6.4, 8.377], [9.908, 4.815, 6.098], [5.872, 1.86, 5.954], [9.277, 10.25, 11.0], [5.21, 6.528, 7.526], [1.367, 7.651, 9.706], [9.219, 9.313, 13.86], [7.77, 8.082, 8.019], [5.382, 7.025, 10.811], [9.322, 6.971, 9.808], [9.162, 8.438, 5.771], [3.307, 0.58, 7.899], [7.964, 6.81, 8.98], [9.728, 10.274, 12.573], [0.465, 3.177, 12.547], [0.934, 4.253, 5.993], [2.693, 4.305, 11.678], [4.21, 3.451, 8.785], [7.479, 1.624, 9.615], [6.055, 0.17, 12.968], [1.095, 9.124, 9.082], [6.746, 9.393, 12.297], [0.987, 2.714, 5.371], [4.654, 3.375, 10.332], [1.383, 4.032, 7.522], [1.86, 5.415, 5.36], [4.829, 0.07, 7.647], [1.158, 2.929, 9.99], [8.881, 1.142, 10.26], [2.594, 0.757, 6.444], [7.766, 3.491, 6.439], [9.286, 10.373, 15.074], [0.278, 0.039, 5.564], [2.464, 6.873, 5.83], [5.63, 8.348, 11.715], [0.528, 1.597, 7.753], [0.242, 6.854, 10.6], [1.073, 1.298, 6.223], [7.56, 1.636, 17.715], [5.731, 6.961, 18.729], [5.411, 5.156, 17.923], [2.996, 8.627, 22.028], [1.525, 8.63, 20.634], [1.497, 3.829, 15.569], [9.496, 8.638, 20.427], [2.998, 1.625, 22.027], [5.052, 8.283, 16.805], [1.42, 1.212, 15.999], [10.28, 7.024, 18.65], [1.85, 10.378, 22.448], [7.636, 1.722, 14.96], [2.997, 5.123, 22.025], [0.414, 3.376, 20.912], [8.955, 9.976, 17.885], [8.25, 5.128, 22.012], [4.295, 6.876, 22.398], [5.66, 6.877, 20.922], [2.984, -0.149, 15.401], [4.294, 10.376, 22.403], [3.354, 1.367, 17.747], [9.991, 8.026, 14.388], [5.74, 3.062, 16.119], [9.497, 1.627, 20.43], [7.076, 8.578, 16.696], [1.528, 5.126, 20.629], [5.658, 10.377, 20.925], [1.931, 2.81, 17.248], [0.931, 0.096, 18.815], [3.182, 9.147, 17.372], [1.908, 9.629, 13.952], [4.242, 8.631, 20.442], [3.908, 4.796, 13.936], [7.697, 8.789, 13.498], [5.644, 3.357, 18.836], [3.391, 4.238, 17.377], [6.772, 8.628, 20.629], [5.661, 3.376, 20.922], [3.058, 10.217, 18.922], [4.354, 8.856, 15.124], [6.774, 1.625, 20.635], [3.786, 1.331, 14.432], [0.415, 6.878, 20.911], [1.365, 7.756, 13.69], [9.547, 6.88, 22.38], [7.104, 10.375, 22.447], [8.249, 8.629, 22.014], [9.5, 5.129, 20.427], [7.72, 0.016, 16.32], [1.85, 3.377, 22.449], [9.545, 10.38, 22.39], [4.246, 1.624, 20.441], [0.604, 2.962, 18.72], [5.726, 1.723, 14.27], [1.836, 6.75, 15.306], [8.252, 1.626, 22.018], [0.412, 10.38, 20.915], [4.294, 3.373, 22.398], [5.42, 1.678, 17.78], [9.793, 1.297, 18.372], [6.774, 5.128, 20.628], [7.105, 3.381, 22.443], [1.852, 6.875, 22.443], [7.29, 5.079, 17.234], [9.545, 3.379, 22.383], [7.821, 3.359, 16.323], [4.246, 5.123, 20.442], [3.003, 5.267, 15.602], [1.528, 1.628, 20.633], [7.106, 6.879, 22.442], [5.223, -0.144, 18.779], [3.05, 0.675, 11.636], [8.562, 7.761, 18.362], [9.014, 3.934, 14.816], [9.668, 2.392, 16.714], [5.696, 0.398, 16.145], [10.409, 2.388, 14.583], [4.625, 6.351, 16.412], [8.109, 5.726, 12.85], [2.744, 6.784, 12.571]]}, "run_times": ["melt and quench of 2 cells with the learned potential PET-MAD, 64 runs (153 atoms): 3,071 to 5,132 s each on 4 vCPUs (AMD EPYC, Intel Xeon).", "r²SCAN relaxation, 125 runs (153 atoms): 310 to 4,930 s each on 16 vCPUs (AMD EPYC, Intel Xeon).", "HSE06 single point, 4 runs (153 atoms): 398 to 984 s each on 16 vCPUs (AMD EPYC, Intel Xeon).", "r²SCAN relaxation, with no result as it passed its time limit: 21,604 s on 16 vCPUs (AMD EPYC)."]}